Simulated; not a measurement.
{"material": "amorphous Sn₁₄Se₈₆", "family": "selector and phase-change alloys", "design": {"base": "Se", "second": "Sn", "second_percent": 14, "third": null, "third_percent": 0, "fourth": null, "fourth_percent": 0}, "nominal_atomic_percent": {"Se": 86.0, "Sn": 14.0}, "method": "One cell of this glass, which learned potentials quenched from the melt and DFT then relaxed. One cell's values scatter about the glass's. The melts were cooled under a load, which was chosen to bring six trial glasses near their measured densities. So fast a quench leaves more disorder than a real glass has, and the composition may really crystallise or unmix. VASP then calculated the cells in r²SCAN+rVV10 at one k-point, without spin. A cell counts as relaxed if no force is over 0.15 eV/Å. A learned potential proposes how the ions follow a strain or a field, and directions in which it slides are pinned. That can leave one cell's modulus a fifth too high. The moduli are Voigt's averages, an upper bound. Neighbours are counted within 0.4 Å of the sum of their covalent radii but not across four-membered rings, and their means are over the atoms. The mean bond length averages each kind of bond's median. The formation energy is from the elements' crystals and molecules, whose runs had their own cutoff and k-meshes, with no correction. The electrons' responses are plain r²SCAN's. The spectrum is of independent electrons on a finer mesh, with the empty bands raised by HSE06's shift. Tauc's line is fitted where α is 100,000 to 400,000 per cm. The index is at 1550 nm, from that spectrum alone. The index leaves out the defects' absorption, below the Tauc gap or under 0.25 eV in r²SCAN. A nearly gapless cell's index can be a fifth from the others'.", "check_against_measurements": {"summary": "Against measurements on chalcogenide films and glasses, this method's mean error, and its root-mean-square error in a change, were: density 3% low and 4% (32 cases, and 1 with no value); Young's modulus 14% low and 20% (32 cases); index 7% high and 11% (18 cases); dielectric constant κ 4% high and 24% (8 cases, and 2 with no value); Tauc gap 22% low and 29% (27 cases). Over amorphous materials of all sorts, they were 1% high and 2% for 50 bond lengths, and 1% high and 13% for 53 coordination numbers. Between like materials the Tauc gap did no better than predicting no change. There were too few cases to judge dielectric constant κ. No formation energy or thermal conductivity was compared.", "properties": {"density": {"bar": "met", "least_change_taken_as_resolved": "10%"}, "Young's modulus": {"bar": "missed, with an error in a change of 20%, against a bar of 13% and 44% for predicting no change", "least_change_taken_as_resolved": "22%"}, "refractive index": {"bar": "missed, with an error in a change of 11%, against a bar of 3.5% and 22% for predicting no change", "least_change_taken_as_resolved": "13%"}, "mean bond length": {"bar": "missed, with an error in a change of 2.7% among films, against a bar of 2% and 22% for predicting no change", "least_change_taken_as_resolved": "4%"}, "mean coordination number": {"bar": "missed, with an error in a change of 13% (15% among films), against a bar of 10% and 69% for predicting no change", "least_change_taken_as_resolved": "17%"}}, "failed": {"Tauc gap, between like materials": "an error in a change of 29%, against a bar of 9% and 24% for predicting no change"}}, "atoms_in_the_cell": {"Se": 86, "Sn": 14}, "density_g_per_cm3": 4.488, "youngs_modulus_gpa": 13.354, "mean_coordination": 2.3, "mean_bond_length_angstrom": 2.474, "formation_energy_ev_per_atom": -0.06, "bulk_modulus_gpa": 10.618, "shear_modulus_gpa": 5.174, "failures": [], "structure_from_the_learned_potential": {"cubic_cell_side_angstrom": 14.537, "positions_angstrom": {"Se": [[14.489, 12.976, 8.879], [13.824, 10.807, 8.188], [0.022, 5.541, 1.793], [0.403, 6.659, 3.799], [12.412, 9.383, 3.843], [0.806, 0.678, 5.408], [1.29, 9.608, 8.867], [0.57, 11.186, 1.711], [4.052, 1.835, 1.623], [5.517, 0.289, 4.668], [8.671, 8.964, 8.516], [1.794, 4.959, 10.288], [6.455, 5.994, 0.478], [12.982, 8.08, 14.444], [3.035, 12.004, 11.014], [7.12, 4.943, 7.971], [7.608, 14.358, 3.648], [7.471, 11.101, 8.452], [0.472, 1.521, 10.117], [0.276, 11.946, 14.036], [9.755, 5.27, 11.309], [2.855, 1.891, 5.592], [3.221, 9.092, 4.235], [3.619, 4.517, 14.092], [0.538, 3.281, 2.531], [4.084, 0.158, 8.665], [10.571, 3.723, 5.66], [3.406, 12.452, 5.232], [10.785, 9.56, 7.82], [8.73, 11.308, 4.645], [5.823, 6.849, 11.612], [3.089, 2.17, 7.904], [1.411, 4.638, 6.504], [8.881, 9.534, 11.756], [9.357, 7.058, 4.774], [6.345, 13.044, 1.113], [9.692, 13.406, 1.092], [12.298, 13.017, 6.045], [2.874, 11.27, 8.709], [9.613, 7.868, 1.102], [8.346, 6.917, 13.94], [10.801, 5.776, 9.249], [6.294, 0.334, 7.997], [14.337, 4.44, 13.444], [2.616, 6.556, 13.535], [12.48, 13.918, 9.578], [12.336, 13.558, 11.905], [12.494, 2.993, 13.316], [1.031, 9.611, 4.578], [4.539, 0.162, 12.484], [9.205, 12.559, 8.827], [10.928, 0.874, 0.517], [1.278, 6.964, 6.955], [0.482, 10.086, 12.659], [5.539, 8.439, 9.931], [1.005, 0.358, 3.121], [3.588, 7.545, 8.947], [2.84, 7.864, 0.949], [6.087, 8.704, 6.419], [12.777, 5.919, 4.531], [12.512, 6.636, 6.73], [1.247, 0.56, 14.007], [7.737, 2.633, 14.334], [6.672, 9.56, 2.551], [11.201, 11.773, 0.441], [6.157, 2.934, 11.358], [5.898, 10.09, 13.376], [4.093, 12.384, 1.188], [8.129, 13.997, 11.895], [2.816, 10.066, 12.246], [2.3, 2.694, 10.973], [4.526, 5.097, 5.558], [8.116, 10.643, 13.789], [8.888, 0.694, 5.403], [9.858, 1.796, 9.142], [5.992, 13.041, 11.635], [8.376, 3.294, 1.903], [12.336, 7.908, 12.202], [11.152, 9.887, 11.604], [11.553, 6.564, 1.01], [14.032, 5.04, 10.224], [5.641, 5.628, 3.545], [10.584, 2.269, 2.272], [12.178, 13.768, 3.846], [1.236, 11.858, 5.575], [12.338, 2.534, 6.602]], "Sn": [[7.554, 1.191, 10.081], [3.813, 7.483, 6.307], [10.296, 9.396, 5.263], [12.68, 11.571, 2.57], [5.38, 8.335, 0.715], [1.629, 2.979, 0.235], [3.539, 14.054, 3.084], [6.949, 7.713, 4.286], [13.858, 1.04, 12.396], [9.732, 12.983, 6.326], [9.456, 4.009, 7.936], [5.826, 0.842, 0.087], [7.291, 5.064, 10.528], [13.677, 4.511, 7.695]]}}, "structure_relaxed_by_dft": {"cubic_cell_side_angstrom": 14.624, "positions_angstrom": {"Se": [[0.027, 13.142, 8.892], [14.099, 10.963, 8.171], [0.03, 5.597, 1.688], [0.504, 6.522, 3.893], [12.535, 9.557, 3.83], [0.632, 0.491, 5.444], [1.517, 9.722, 8.813], [0.427, 11.393, 1.511], [4.072, 1.896, 1.688], [5.442, 0.156, 4.771], [8.901, 9.025, 8.592], [1.82, 5.054, 10.39], [6.527, 5.981, 0.301], [12.952, 8.073, 0.17], [2.942, 12.063, 11.215], [7.227, 5.032, 8.019], [7.545, 14.393, 3.691], [7.62, 11.146, 8.6], [0.491, 1.603, 10.172], [14.541, 11.658, 13.83], [9.838, 5.169, 11.363], [2.676, 1.735, 5.657], [3.286, 8.902, 4.297], [3.662, 4.467, 14.111], [0.63, 3.368, 2.531], [4.073, 0.2, 8.84], [10.697, 3.782, 5.71], [3.224, 12.366, 5.07], [10.981, 9.695, 7.861], [8.776, 11.365, 4.65], [6.004, 6.978, 11.691], [3.071, 2.14, 7.929], [1.4, 4.728, 6.513], [9.004, 9.869, 11.816], [9.505, 7.18, 4.88], [6.237, 13.091, 1.158], [9.687, 13.584, 1.026], [12.304, 13.07, 5.97], [3.075, 11.404, 8.874], [9.545, 7.8, 1.313], [8.417, 7.084, 14.02], [10.892, 5.791, 9.338], [6.289, 0.258, 8.133], [14.479, 4.61, 13.619], [2.675, 6.543, 13.595], [12.631, 14.113, 9.535], [12.322, 13.846, 11.884], [12.605, 3.18, 13.444], [1.067, 9.256, 4.763], [4.519, 0.278, 12.609], [9.305, 12.678, 8.855], [11.036, 0.939, 0.594], [1.404, 6.998, 7.12], [0.568, 9.74, 12.703], [5.771, 8.525, 9.957], [0.949, 0.392, 3.137], [3.794, 7.625, 9.023], [2.894, 7.758, 0.994], [6.198, 8.763, 6.378], [12.885, 6.11, 4.499], [12.649, 6.739, 6.741], [1.102, 0.587, 14.085], [7.858, 2.499, 14.429], [6.694, 9.535, 2.503], [11.162, 11.937, 0.317], [6.174, 3.013, 11.367], [5.905, 10.129, 13.473], [3.971, 12.502, 1.202], [8.101, 14.166, 11.978], [2.912, 10.088, 12.399], [2.264, 2.778, 11.145], [4.663, 5.054, 5.568], [8.099, 10.801, 13.873], [8.833, 0.673, 5.461], [9.905, 1.817, 9.205], [5.954, 13.219, 11.765], [8.497, 3.417, 1.791], [12.302, 7.862, 12.538], [11.314, 9.916, 11.907], [11.517, 6.543, 1.243], [14.149, 5.174, 10.326], [5.708, 5.673, 3.547], [10.568, 2.183, 2.425], [12.171, 13.875, 3.776], [1.028, 11.707, 4.918], [12.468, 2.604, 6.69]], "Sn": [[7.574, 1.263, 10.13], [4.0, 7.417, 6.415], [10.43, 9.539, 5.314], [12.646, 11.703, 2.448], [5.417, 8.295, 0.656], [1.665, 2.977, 0.225], [3.499, 14.197, 3.105], [7.083, 7.735, 4.267], [13.881, 1.2, 12.425], [9.738, 13.064, 6.321], [9.561, 4.034, 7.98], [5.823, 0.825, 0.156], [7.37, 5.118, 10.572], [13.749, 4.625, 7.79]]}}, "run_times": ["melt and quench on a learned NEP in LAMMPS, and an anneal on PET-MAD-S 1.6, 6 runs (100 atoms): 1,341 to 1,720 s each on 4 vCPUs (AMD EPYC).", "r²SCAN+rVV10 relaxation in VASP, 6 runs (100 atoms): 384 to 1,707 s each on 16 vCPUs (AMD EPYC).", "r²SCAN response to a field in VASP, 3 runs (100 atoms): 2,235 to 3,095 s each on 16 vCPUs (AMD EPYC).", "r²SCAN+rVV10 force constants in VASP, 3 runs (100 atoms): 420 to 713 s each on 16 vCPUs (AMD EPYC, Intel Xeon).", "r²SCAN+rVV10 elastic constants in VASP, 6 runs (100 atoms): 619 to 2,073 s each on 16 vCPUs (AMD EPYC, Intel Xeon).", "HSE06 levels in VASP, 4 runs (100 atoms): 223 to 310 s each on 16 vCPUs (AMD EPYC).", "r²SCAN optical spectrum in VASP, 4 runs (100 atoms): 392 to 1,145 s each on 16 vCPUs (AMD EPYC, Intel Xeon).", "r²SCAN response to a field in VASP, with no result: 81 s on 16 vCPUs (Intel Xeon)."]}